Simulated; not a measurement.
{"formula": "Rb2Mo2O5(C2O4)2·2H2O", "space_group": "P2_1/c", "property": "Bader charges", "method": {"name": "r²SCAN+U+rVV10 (U = 2.7 eV on Mo), with Bader's analysis of the density", "program": "our DFT code", "known_error": "In our tests on over 100 crystals, our DFT code's and VASP's mean charges of an element differed by 0.01 e in the median, and by about 0.3 e at most, in perchlorates, where our DFT code's match a calculation with all the electrons."}, "notes": ["Sites are numbered by element in the order of the structure's list, and are given only where an element's atoms differ by 0.05 e or more.", "A Bader charge is not an oxidation state: in a salt it's usually smaller, and in an alloy it also counts how the atoms share the space.", "Our own script averages the atoms' charges, and gives any maximum of the density on a bond between two like atoms of a non-metal or metalloid to those atoms.", "The remaining notes are on the crystal's structure and ground state.", "In our tests on oxides, the gap in r²SCAN with a U missed measured ones by 0.5 eV on average, and was about as often too wide as too narrow."], "structure": {"cell": {"a": 7.519, "b": 14.277, "c": 6.64, "beta": 93.18}, "sites": [["Rb", "4e", 0.1922, 0.1332, 0.3573], ["Mo", "4e", 0.1051, 0.6072, 0.6213], ["H", "4e", 0.2572, 0.6796, 0.2641], ["H", "4e", 0.2839, 0.5676, 0.2623], ["C", "4e", 0.4632, 0.6779, 0.7559], ["C", "4e", 0.4885, 0.5705, 0.7386], ["O", "2a", 0, 0, 0], ["O", "4e", 0.0362, 0.196, 0.9524], ["O", "4e", 0.0694, 0.5861, 0.8678], ["O", "4e", 0.2117, 0.6198, 0.3121], ["O", "4e", 0.3062, 0.7057, 0.688], ["O", "4e", 0.3537, 0.5284, 0.6558], ["O", "4e", 0.3716, 0.0346, 0.6945], ["O", "4e", 0.4209, 0.2292, 0.6716]], "relaxed_in": "r²SCAN+U+rVV10 (U = 2.7 eV on Mo)", "starting_structure": "a calculated one from the Materials Project"}, "values": {"mean_charges_e": {"Rb": 0.91, "Mo": 2.83, "H": 0.65, "C": 1.74, "O": -1.14}, "charges_of_unlike_sites_e": {"O1": -1.11, "O2": -0.89, "O3": -0.87, "O4": -1.27, "O5": -1.22, "O6": -1.25, "O7": -1.25, "O8": -1.23}, "mean_basin_volumes_Å3": {"Rb": 24.9, "Mo": 9.2, "H": 1.7, "C": 5.4, "O": 16.9}}, "ground_state": {"method": "r²SCAN+U+rVV10", "program": "our DFT code", "energy_above_hull_meV_per_atom": 92, "magnetic_order": "none"}, "run_times": {"this_property": ["Our DFT code, r²SCAN+U+rVV10 single point with Bader charges (54 atoms, 60 k-points): 2.0 min on 16 vCPUs (Intel Xeon)."]}}